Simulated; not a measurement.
{"material": "amorphous Ge₃₈Te₆₂", "family": "selector and phase-change alloys", "design": {"base": "Te", "second": "Ge", "second_percent": 38, "third": null, "third_percent": 0, "fourth": null, "fourth_percent": 0}, "nominal_atomic_percent": {"Ge": 38.0, "Te": 62.0}, "method": "One cell of this glass, which learned potentials quenched from the melt and DFT then relaxed. One cell's values scatter about the glass's. The melts were cooled under a load, which was chosen to bring six trial glasses near their measured densities. So fast a quench leaves more disorder than a real glass has, and the composition may really crystallise or unmix. VASP then calculated the cells in r²SCAN+rVV10 at one k-point, without spin. A cell counts as relaxed if no force is over 0.15 eV/Å. A learned potential proposes how the ions follow a strain or a field, and directions in which it slides are pinned. That can leave one cell's modulus a fifth too high. The moduli are Voigt's averages, an upper bound. Neighbours are counted within 0.4 Å of the sum of their covalent radii but not across four-membered rings, and their means are over the atoms. The mean bond length averages each kind of bond's median. The formation energy is from the elements' crystals and molecules, whose runs had their own cutoff and k-meshes, with no correction. The electrons' responses are plain r²SCAN's. The spectrum is of independent electrons on a finer mesh, with the empty bands raised by HSE06's shift. Tauc's line is fitted where α is 100,000 to 400,000 per cm. The index is at 1550 nm, from that spectrum alone. The index leaves out the defects' absorption, below the Tauc gap or under 0.25 eV in r²SCAN. A nearly gapless cell's index can be a fifth from the others'.", "check_against_measurements": {"summary": "Against measurements on chalcogenide films and glasses, this method's mean error, and its root-mean-square error in a change, were: density 3% low and 4% (32 cases, and 1 with no value); Young's modulus 14% low and 20% (32 cases); index 7% high and 11% (18 cases); dielectric constant κ 4% high and 24% (8 cases, and 2 with no value); Tauc gap 22% low and 29% (27 cases). Over amorphous materials of all sorts, they were 1% high and 2% for 50 bond lengths, and 1% high and 13% for 53 coordination numbers. Between like materials the Tauc gap did no better than predicting no change. There were too few cases to judge dielectric constant κ. No formation energy or thermal conductivity was compared.", "properties": {"density": {"bar": "met", "least_change_taken_as_resolved": "10%"}, "Young's modulus": {"bar": "missed, with an error in a change of 20%, against a bar of 13% and 44% for predicting no change", "least_change_taken_as_resolved": "22%"}, "refractive index": {"bar": "missed, with an error in a change of 11%, against a bar of 3.5% and 22% for predicting no change", "least_change_taken_as_resolved": "13%"}, "mean bond length": {"bar": "missed, with an error in a change of 2.7% among films, against a bar of 2% and 22% for predicting no change", "least_change_taken_as_resolved": "4%"}, "mean coordination number": {"bar": "missed, with an error in a change of 13% (15% among films), against a bar of 10% and 69% for predicting no change", "least_change_taken_as_resolved": "17%"}}, "failed": {"Tauc gap, between like materials": "an error in a change of 29%, against a bar of 9% and 24% for predicting no change"}}, "atoms_in_the_cell": {"Ge": 38, "Te": 62}, "density_g_per_cm3": 5.38, "youngs_modulus_gpa": 24.382, "mean_coordination": 2.76, "mean_bond_length_angstrom": 2.682, "formation_energy_ev_per_atom": 0.053, "refractive_index": 4.532, "tauc_gap_ev": 0.472, "bulk_modulus_gpa": 17.869, "shear_modulus_gpa": 9.58, "hse06_gap_between_levels_at_gamma_ev": 0.699, "failures": ["It gave no response to a field. Its ε∞ was very uneven or far too large, as a level in the gap can make it, and is left out."], "structure_from_the_learned_potential": {"cubic_cell_side_angstrom": 14.76, "positions_angstrom": {"Ge": [[6.894, 1.463, 6.343], [9.732, 14.305, 12.983], [5.119, 5.547, 7.673], [8.863, 7.881, 0.724], [1.027, 2.161, 6.746], [8.302, 11.852, 4.324], [10.889, 2.737, 13.076], [7.487, 8.751, 12.333], [13.521, 4.174, 10.967], [8.793, 5.681, 7.732], [5.412, 13.834, 13.418], [11.652, 5.322, 4.549], [8.308, 7.951, 8.898], [2.651, 2.644, 10.603], [14.384, 12.568, 3.492], [10.425, 12.286, 1.785], [7.285, 8.403, 5.336], [1.403, 11.034, 6.153], [13.776, 7.159, 1.334], [12.299, 7.035, 8.35], [11.864, 2.259, 7.093], [3.05, 14.388, 5.329], [1.366, 9.015, 13.995], [10.404, 0.336, 9.072], [5.176, 11.269, 9.977], [1.76, 13.886, 14.508], [1.855, 10.185, 1.448], [5.603, 0.726, 2.351], [9.311, 4.99, 5.371], [9.445, 5.69, 12.151], [1.434, 6.15, 7.832], [5.945, 6.057, 13.876], [1.389, 7.28, 4.184], [13.956, 13.747, 7.301], [2.797, 6.212, 0.953], [0.208, 1.693, 13.126], [12.597, 14.607, 0.343], [4.874, 2.808, 5.208]], "Te": [[0.74, 1.293, 0.903], [6.811, 3.169, 2.95], [5.151, 2.838, 11.594], [14.719, 12.106, 0.133], [8.416, 5.24, 14.684], [8.973, 2.394, 4.734], [2.617, 11.848, 3.989], [8.95, 2.91, 11.41], [2.921, 7.034, 13.242], [5.219, 1.575, 14.078], [4.988, 11.907, 7.458], [3.542, 8.084, 2.604], [6.218, 10.235, 3.921], [6.248, 8.781, 14.645], [2.22, 12.636, 8.041], [10.148, 1.406, 0.426], [12.87, 7.3, 5.78], [0.251, 4.54, 5.983], [12.153, 5.0, 13.266], [11.233, 12.289, 14.043], [3.547, 9.319, 10.551], [7.694, 12.589, 13.739], [3.454, 1.718, 7.514], [10.657, 12.659, 10.295], [13.425, 12.806, 10.25], [6.047, 14.173, 4.718], [5.887, 8.099, 7.643], [13.922, 10.053, 10.401], [0.257, 0.246, 4.957], [3.962, 12.69, 0.508], [3.25, 1.73, 3.371], [4.772, 13.663, 10.899], [0.562, 5.096, 1.68], [7.701, 6.349, 3.817], [12.663, 1.105, 12.019], [8.332, 11.816, 7.21], [1.781, 10.837, 12.142], [10.9, 4.969, 9.142], [14.127, 1.723, 8.672], [11.42, 9.352, 9.15], [11.95, 14.052, 2.974], [11.365, 14.333, 6.634], [9.515, 9.13, 6.458], [11.449, 6.194, 2.068], [7.662, 10.653, 10.468], [3.327, 5.454, 9.608], [1.073, 4.051, 12.499], [13.608, 8.209, 13.707], [4.058, 5.326, 5.34], [14.495, 9.186, 2.885], [1.805, 0.01, 11.958], [6.849, 6.569, 11.047], [13.582, 11.282, 5.874], [4.649, 4.424, 0.991], [2.22, 8.534, 6.543], [7.845, 14.535, 8.422], [14.467, 6.703, 9.847], [10.356, 10.232, 3.328], [7.955, 13.21, 1.891], [12.819, 2.952, 4.492], [6.991, 3.872, 8.406], [9.977, 8.634, 13.019]]}}, "structure_relaxed_by_dft": {"cubic_cell_side_angstrom": 14.879, "positions_angstrom": {"Ge": [[6.375, 1.381, 6.747], [9.441, 14.379, 13.351], [4.932, 5.393, 7.599], [8.768, 7.672, 0.72], [1.41, 2.199, 6.59], [8.615, 11.653, 4.573], [10.943, 2.622, 13.113], [7.46, 8.657, 12.472], [13.439, 4.316, 11.151], [8.69, 5.786, 7.732], [5.389, 14.084, 13.582], [11.784, 5.465, 4.593], [8.046, 7.993, 8.974], [2.671, 2.873, 10.582], [14.778, 12.745, 3.751], [10.765, 12.548, 2.096], [7.377, 8.254, 5.306], [1.61, 11.068, 6.288], [13.676, 7.484, 1.31], [12.206, 7.135, 8.564], [12.138, 2.764, 6.856], [3.224, 14.43, 5.274], [1.276, 9.162, 14.092], [10.567, 0.458, 9.278], [5.328, 11.332, 10.252], [1.65, 14.043, 14.439], [1.728, 10.497, 1.372], [5.982, 0.085, 2.464], [9.401, 5.027, 5.406], [9.316, 5.573, 12.298], [0.591, 5.558, 7.764], [5.768, 5.931, 13.996], [1.265, 7.617, 4.089], [14.364, 14.009, 7.425], [2.657, 6.396, 0.903], [0.173, 1.794, 13.088], [12.769, 14.583, 0.182], [5.211, 2.625, 4.774]], "Te": [[0.636, 1.314, 0.739], [7.181, 2.663, 2.93], [5.071, 3.127, 11.856], [14.705, 12.229, 14.633], [8.24, 5.048, 14.828], [9.074, 2.411, 4.973], [2.868, 11.91, 4.156], [8.948, 2.763, 11.512], [2.851, 7.186, 13.308], [4.88, 1.716, 14.213], [5.138, 11.851, 7.68], [3.405, 8.345, 2.507], [6.441, 10.274, 3.971], [6.213, 8.691, 14.773], [2.482, 12.57, 8.217], [10.313, 1.359, 0.447], [13.269, 7.03, 6.108], [1.193, 4.254, 4.891], [12.03, 4.961, 13.466], [11.062, 12.387, 14.364], [3.615, 9.422, 10.698], [7.499, 12.876, 14.386], [3.655, 1.515, 7.748], [10.949, 12.87, 10.351], [13.704, 12.887, 10.226], [6.051, 14.078, 5.068], [5.728, 7.984, 7.486], [14.077, 10.09, 10.31], [0.424, 0.393, 4.855], [3.819, 12.935, 0.502], [3.522, 1.375, 3.154], [4.839, 13.769, 11.043], [0.318, 5.385, 1.537], [7.707, 6.211, 3.734], [12.76, 1.04, 12.04], [8.762, 11.772, 7.239], [1.732, 10.929, 12.155], [10.719, 5.085, 9.292], [14.435, 2.9, 8.415], [11.521, 9.593, 9.067], [12.553, 14.258, 2.96], [11.871, 0.033, 6.844], [9.668, 8.81, 6.362], [11.36, 6.678, 2.258], [7.771, 10.685, 10.846], [3.055, 5.467, 9.428], [0.948, 4.214, 12.51], [13.595, 8.433, 13.759], [4.126, 5.109, 5.086], [14.481, 9.513, 2.843], [1.816, 0.127, 11.939], [6.733, 6.56, 11.059], [13.878, 11.648, 6.148], [4.496, 4.635, 1.205], [1.989, 8.536, 6.541], [8.171, 14.376, 8.412], [14.32, 6.74, 10.114], [10.671, 10.365, 3.551], [8.764, 13.843, 3.174], [13.238, 3.223, 4.352], [6.91, 3.906, 8.425], [9.946, 8.466, 13.181]]}}, "run_times": ["melt and quench on a learned NEP in LAMMPS, and an anneal on PET-MAD-S 1.6, 6 runs (100 atoms): 1,000 to 1,334 s each on 4 vCPUs (AMD EPYC).", "r²SCAN+rVV10 relaxation in VASP, 4 runs (100 atoms): 1,297 to 2,132 s each on 16 vCPUs (AMD EPYC).", "r²SCAN response to a field in VASP, 2 runs (100 atoms): 1,858 to 4,070 s each on 16 vCPUs (AMD EPYC, Intel Xeon).", "r²SCAN+rVV10 force constants in VASP, 2 runs (100 atoms): 521 to 628 s each on 16 vCPUs (Intel Xeon).", "r²SCAN+rVV10 elastic constants in VASP, 4 runs (100 atoms): 1,036 to 1,435 s each on 16 vCPUs (AMD EPYC, Intel Xeon).", "HSE06 levels in VASP, 3 runs (100 atoms): 159 to 237 s each on 16 vCPUs (AMD EPYC, Intel Xeon).", "r²SCAN optical spectrum in VASP, 3 runs (100 atoms): 404 to 570 s each on 16 vCPUs (AMD EPYC, Intel Xeon).", "r²SCAN response to a field in VASP, with no result: 85 s on 16 vCPUs (Intel Xeon)."]}